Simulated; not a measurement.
{"material": "amorphous SiO₂/largely crystalline HfO₂ with an oxide layer of Pm, at 10.9×10¹⁴ cations/cm²", "family": "thinner and thicker dipole layers between amorphous silica and largely crystalline hafnia", "design": {"dopant": "Pm", "codopant": null, "share": 50, "cations": 12}, "added_cations_1e14_per_cm2": {"Pm": 10.88}, "method": "Learned potentials made this structure. NEP89 quenched the two films, and PET-MAD relaxed them, and then, with every mass set to 25 u, melted the middle of the stack at 5000 K, held it at 3200 K for 4.5 ps, cooled it to 1400 K in 9 ps and then to 100 K, and relaxed it. r²SCAN in our DFT code at 500 eV (PAW, Γ point, dipole correction) then relaxed it for up to 12 steps, towards 0.12 eV/Å. Atoms tagged 0 stayed where the potentials put them, and those tagged 2 moved as one body. The undoped stacks' and crystalline oxides' values were calculated beforehand in our DFT code, with the same PAW files. A threshold shift is the vacuum step of a blank, which is the same stack with a layer of HfO₂, less this stack's. The learned potential is poor for open 4f shells, so it melted La in place of Pm, and only the DFT relaxation tells the two apart. There Pm is trivalent, with its 4f electrons held in the core, so their levels are left out of the gap. The blank's layer has as many cations as this one. What HSE06 adds to the blank is taken from a blank with eight. No cell was tested for whether bonds still join the silica to the hafnia.", "check_against_measurements": "At this dose the method failed its check. With La, Al and Y, mean shifts from the blank were 0.37 V off, where predicting no shift gives 0.29, though the three came out in the measured order. From the stack with no layer, which wasn't the check's zero, they were 0.20 V off. The measured values were interpolated or scaled from other doses, and the other elements and quantities are unchecked at this one. No measured shift was compared for Pm.", "limits": "There is no silicon channel, gate metal or fixed charge, and the layer was put at the interface by hand. The potentials have no explicit long-range electrostatics. PET-MAD's energies favour large dipoles more than r²SCAN's do, so it probably exaggerates differences between layers. The slab's free faces can set its gap. The melt's height is fixed by an assumed volume for each oxide, which the added thickness mostly repeats.", "note": "This is one small glass. Its step scatters from glass to glass by 0.6 to 1.2 V, depending on the layer, so only the mean of many is a prediction. A state's shares are as our DFT code divides it among the atoms, and another division would give other shares.", "caution": "Some of these results are doubtful; see the notes after them.", "zero_of_the_shifts": "The blank only adds HfO₂ to HfO₂, which should shift nothing, yet its vacuum step lies 0.41 ± 0.05 V from that of the stack with no layer, for an unknown cause. So the zero of these shifts is unsure by about that much, and those from the blank were mostly more negative than the measured ones.", "threshold_shift_of_all_cells_V": {"mean": -0.833, "standard_error": 0.078, "cells": 128, "mean_from_the_stack_with_no_layer": -0.423}, "r2SCAN": {"vacuum_step_hafnia_less_silica_eV": -0.495, "slab_gap_eV": 4.054, "highest_filled_state_shares": {"O": 0.95, "Si": 0.0, "Hf": 0.04, "Pm": 0.01}, "lowest_empty_state_shares": {"O": 0.58, "Si": 0.07, "Hf": 0.02, "Pm": 0.33}, "threshold_shift_V": -0.651, "largest_force_left_eV_per_angstrom": 0.493, "dopants": {"Pm": {"effective_coordination_number": 5.93, "oxygen_bond_angstrom": 2.384, "share_of_its_oxygens_on_Si": 0.3, "share_of_its_oxygens_on_Hf": 0.66}}, "Si_O_Si_bridges": 43, "oxygens_on_one_Si": 10, "O_O_bonds": 0}, "structure_from_the_learned_potentials": {"cell_angstrom": [10.5, 10.5, 31.0], "elements": "O Si Si O O Si Si O O Si O O Si O O O O O Si O O O O O O O O O Si O O Si O O O Si Si O O O Si O O O Si O O Si O O Si Si Si O Si O O O O Si O O Si Si Si O Si Si O O O O O O Hf O Hf Hf O O O O Hf Hf O Hf O O O O O O Hf Hf O O Hf Hf O O Hf O O Hf Hf O O O O Hf Hf O O Hf O O Hf O O O O O Hf O O Hf O Hf O Hf O O O O Hf O O O Hf O O O O Hf Pm O O Pm Pm O Pm O O O Pm O Pm Pm O O O O O O Pm O Pm Pm O Pm Pm O O O", "tags": "011101000001011010001111010101010000000011110111101000111001010111011001112211222121221112221211221122122221111211211122121212111222221211221121111111111111111111111111111111", "positions_angstrom": [[0.079, 10.281, 7.773], [10.078, 8.793, 13.616], [8.778, 4.074, 11.447], [1.178, 3.671, 9.961], [1.404, 2.57, 7.569], [6.848, 3.572, 9.169], [5.028, 10.358, 7.137], [2.867, 2.865, 5.459], [10.083, 4.404, 7.792], [9.795, 4.608, 6.181], [2.537, 8.238, 8.541], [0.596, 8.965, 14.82], [1.362, 2.436, 5.947], [5.782, 8.518, 13.114], [4.08, 1.222, 11.231], [9.0, 10.304, 5.614], [6.472, 5.165, 9.231], [5.268, 10.115, 8.716], [1.043, 3.939, 8.369], [8.203, 4.44, 5.83], [8.144, 9.393, 9.309], [5.766, 5.944, 11.696], [1.761, 0.283, 11.532], [0.436, 9.043, 10.073], [4.459, 1.349, 6.834], [6.307, 6.378, 14.508], [0.972, 0.906, 5.557], [6.075, 7.808, 9.881], [0.024, 10.211, 6.135], [10.047, 3.144, 11.917], [4.045, 9.175, 6.604], [2.882, 1.178, 12.304], [6.815, 3.069, 7.613], [0.403, 8.743, 5.614], [2.076, 5.134, 7.974], [9.358, 0.05, 8.825], [3.682, 5.298, 8.196], [0.218, 3.483, 5.42], [10.279, 6.094, 5.731], [7.656, 1.917, 5.494], [5.566, 6.202, 10.145], [1.211, 5.069, 12.28], [7.805, 4.411, 12.655], [2.168, 2.682, 12.333], [0.621, 7.326, 6.354], [4.049, 5.693, 9.733], [10.419, 7.364, 12.749], [5.682, 1.43, 11.132], [6.391, 10.435, 10.923], [2.228, 7.192, 6.144], [5.314, 7.672, 14.428], [4.264, 2.882, 6.305], [7.805, 0.562, 6.359], [8.265, 0.832, 7.904], [0.32, 10.297, 11.093], [5.886, 2.519, 9.948], [8.241, 3.487, 10.036], [6.435, 10.212, 6.355], [4.238, 3.925, 7.562], [0.332, 6.278, 11.601], [4.31, 6.599, 7.442], [9.423, 5.613, 11.115], [3.308, 7.849, 7.152], [1.074, 3.562, 11.568], [1.112, 7.871, 9.189], [9.932, 0.795, 10.15], [7.058, 3.302, 6.042], [6.494, 9.404, 9.635], [1.203, 6.73, 10.338], [5.545, 3.432, 5.425], [0.199, 7.421, 7.939], [10.006, 9.911, 12.424], [6.91, 7.276, 21.043], [7.297, 2.294, 19.772], [4.188, 3.697, 24.054], [0.306, 3.7, 25.528], [5.645, 9.031, 21.516], [8.413, 5.2, 17.042], [5.603, 5.452, 23.571], [3.074, 5.447, 23.766], [2.748, 0.196, 25.576], [9.653, 0.194, 21.905], [6.852, 1.946, 25.154], [3.405, 3.527, 19.65], [8.325, 5.447, 23.766], [6.852, 8.945, 25.154], [4.116, 0.055, 17.207], [2.089, 1.98, 18.617], [4.135, 3.347, 17.673], [7.997, 7.195, 25.578], [5.557, 3.7, 25.526], [5.601, 1.95, 23.569], [0.274, 2.298, 17.832], [1.603, 8.944, 25.156], [2.155, 5.126, 19.076], [9.779, 3.597, 21.92], [1.602, 5.446, 25.156], [4.189, 7.197, 24.055], [10.015, 5.527, 19.973], [1.951, 6.359, 16.655], [1.602, 1.946, 25.154], [0.307, 0.2, 25.527], [9.691, 6.77, 17.79], [9.44, 3.697, 24.054], [9.439, 7.198, 24.054], [0.306, 7.201, 25.53], [0.352, 1.951, 23.57], [4.472, 3.73, 21.858], [4.219, 7.783, 17.634], [8.654, 3.844, 20.183], [8.532, 7.047, 19.847], [3.075, 8.946, 23.766], [5.724, 1.937, 15.303], [0.556, 1.853, 21.509], [7.998, 0.196, 25.577], [9.969, 2.145, 19.821], [5.914, 2.091, 21.421], [4.78, 5.082, 19.632], [2.747, 7.194, 25.579], [3.074, 1.948, 23.765], [9.633, 8.808, 19.731], [8.324, 8.947, 23.766], [1.113, 6.809, 18.486], [2.748, 3.696, 25.58], [1.962, 3.201, 21.105], [9.438, 0.198, 24.053], [7.466, 8.047, 18.222], [5.644, 5.54, 21.352], [4.332, 0.062, 21.923], [4.188, 0.198, 24.053], [5.556, 0.201, 25.527], [0.353, 5.451, 23.572], [8.324, 1.948, 23.764], [5.556, 7.2, 25.53], [0.309, 8.932, 21.409], [0.353, 8.95, 23.57], [3.8, 7.213, 14.657], [9.657, 7.302, 21.902], [6.853, 5.446, 25.156], [5.603, 8.95, 23.571], [4.466, 7.212, 21.935], [7.63, 5.338, 19.116], [7.998, 3.696, 25.578], [5.792, 9.086, 17.671], [6.425, 0.112, 14.114], [10.007, 0.58, 17.48], [9.472, 5.37, 15.402], [3.173, 10.446, 19.481], [8.369, 0.248, 19.687], [9.093, 3.542, 17.865], [6.243, 2.334, 17.623], [3.66, 4.159, 15.034], [1.518, 0.113, 21.046], [3.308, 0.72, 13.77], [4.326, 5.585, 17.082], [1.242, 8.714, 17.755], [1.254, 5.459, 21.471], [9.466, 8.976, 16.848], [8.572, 8.762, 14.209], [1.051, 2.998, 16.104], [6.234, 1.911, 12.564], [4.679, 1.894, 19.85], [7.046, 3.996, 21.505], [5.304, 9.418, 19.588], [2.747, 8.775, 16.027], [7.149, 0.15, 17.433], [3.232, 2.028, 15.927], [5.83, 3.965, 14.058], [5.705, 8.802, 15.583], [1.198, 5.018, 14.993], [7.577, 6.927, 12.655], [1.555, 7.653, 20.384], [6.628, 4.477, 16.464], [6.878, 0.213, 21.459]]}, "structure_after_r2SCAN": {"cell_angstrom": [10.5, 10.5, 31.0], "elements": "O Si Si O O Si Si O O Si O O Si O O O O O Si O O O O O O O O O Si O O Si O O O Si Si O O O Si O O O Si O O Si O O Si Si Si O Si O O O O Si O O Si Si Si O Si Si O O O O O O Hf O Hf Hf O O O O Hf Hf O Hf O O O O O O Hf Hf O O Hf Hf O O Hf O O Hf Hf O O O O Hf Hf O O Hf O O Hf O O O O O Hf O O Hf O Hf O Hf O O O O Hf O O O Hf O O O O Hf Pm O O Pm Pm O Pm O O O Pm O Pm Pm O O O O O O Pm O Pm Pm O Pm Pm O O O", "tags": "011101000001011010001111010101010000000011110111101000111001010111011001112211222121221112221211221122122221111211211122121212111222221211221121111111111111111111111111111111", "positions_angstrom": [[0.079, 10.281, 7.773], [10.069, 8.813, 13.514], [8.759, 3.956, 11.481], [1.182, 3.662, 9.945], [1.404, 2.57, 7.569], [6.841, 3.556, 9.166], [5.028, 10.358, 7.137], [2.867, 2.865, 5.459], [10.083, 4.404, 7.792], [9.795, 4.608, 6.181], [2.537, 8.238, 8.541], [0.636, 8.923, 14.673], [1.362, 2.436, 5.947], [6.194, 8.306, 12.83], [4.076, 1.201, 11.217], [9.0, 10.304, 5.614], [6.524, 5.148, 9.164], [5.268, 10.115, 8.716], [1.043, 3.939, 8.369], [8.203, 4.44, 5.83], [8.148, 9.39, 9.29], [6.014, 5.83, 11.667], [1.752, 0.303, 11.391], [0.389, 9.048, 10.043], [4.459, 1.349, 6.834], [5.927, 6.297, 14.52], [0.972, 0.906, 5.557], [6.048, 7.773, 9.78], [0.024, 10.211, 6.135], [10.075, 3.063, 11.895], [4.045, 9.175, 6.604], [2.84, 1.144, 12.245], [6.815, 3.069, 7.613], [0.403, 8.743, 5.614], [2.076, 5.134, 7.974], [9.358, 0.05, 8.825], [3.682, 5.298, 8.196], [0.218, 3.483, 5.42], [10.279, 6.094, 5.731], [7.656, 1.917, 5.494], [5.671, 6.167, 10.159], [1.174, 5.062, 12.232], [7.856, 4.175, 12.763], [2.192, 2.683, 12.294], [0.621, 7.326, 6.354], [4.128, 5.651, 9.732], [10.302, 7.394, 12.62], [5.668, 1.392, 11.046], [6.376, 10.395, 10.898], [2.228, 7.192, 6.144], [5.201, 7.666, 13.953], [4.264, 2.882, 6.305], [7.805, 0.562, 6.359], [8.265, 0.832, 7.904], [0.296, 10.323, 11.042], [5.828, 2.497, 9.872], [8.205, 3.398, 10.07], [6.435, 10.212, 6.355], [4.238, 3.925, 7.562], [0.252, 6.254, 11.554], [4.31, 6.599, 7.442], [9.345, 5.523, 11.184], [3.308, 7.849, 7.152], [1.075, 3.533, 11.54], [1.103, 7.879, 9.186], [9.91, 0.831, 10.121], [7.058, 3.302, 6.042], [6.496, 9.347, 9.623], [1.128, 6.702, 10.3], [5.545, 3.432, 5.425], [0.199, 7.421, 7.939], [9.991, 9.98, 12.386], [6.927, 7.214, 20.537], [7.282, 2.209, 19.214], [4.175, 3.579, 23.509], [0.294, 3.582, 24.984], [5.626, 8.926, 20.967], [8.309, 5.338, 16.695], [5.591, 5.334, 23.026], [3.061, 5.329, 23.221], [2.735, 0.078, 25.032], [9.649, 0.102, 21.367], [6.839, 1.828, 24.61], [3.439, 3.477, 19.192], [8.312, 5.33, 23.222], [6.84, 8.828, 24.61], [4.038, 0.012, 16.778], [2.082, 1.912, 18.064], [4.187, 3.269, 17.245], [7.984, 7.078, 25.034], [5.544, 3.582, 24.982], [5.588, 1.832, 23.024], [0.227, 2.273, 17.35], [1.59, 8.827, 24.611], [2.153, 5.031, 18.68], [9.775, 3.424, 21.43], [1.59, 5.328, 24.612], [4.177, 7.079, 23.511], [9.904, 5.348, 19.724], [2.138, 6.308, 16.163], [1.59, 1.828, 24.61], [0.294, 0.082, 24.983], [9.918, 6.682, 17.543], [9.427, 3.579, 23.51], [9.426, 7.081, 23.51], [0.293, 7.084, 24.986], [0.339, 1.833, 23.026], [4.47, 3.628, 21.266], [4.267, 7.61, 17.058], [8.636, 3.734, 19.715], [8.661, 6.919, 19.512], [3.062, 8.828, 23.222], [5.724, 1.723, 15.002], [0.576, 1.76, 20.99], [7.985, 0.078, 25.032], [9.97, 2.065, 19.319], [5.926, 1.996, 20.888], [4.802, 5.042, 19.085], [2.735, 7.076, 25.034], [3.061, 1.831, 23.221], [9.548, 8.769, 19.186], [8.312, 8.83, 23.222], [1.383, 6.809, 17.995], [2.736, 3.578, 25.035], [1.96, 3.121, 20.623], [9.426, 0.08, 23.508], [7.469, 7.569, 17.354], [5.697, 5.47, 20.794], [4.283, -0.082, 21.362], [4.175, 0.08, 23.509], [5.543, 0.083, 24.982], [0.341, 5.334, 23.027], [8.312, 1.83, 23.22], [5.543, 7.082, 24.985], [0.32, 8.875, 20.882], [0.34, 8.832, 23.026], [3.637, 7.494, 13.816], [9.597, 7.274, 21.368], [6.84, 5.328, 24.611], [5.59, 8.832, 23.027], [4.48, 7.072, 21.397], [7.601, 5.294, 18.766], [7.986, 3.578, 25.034], [5.881, 8.819, 17.172], [6.637, -0.078, 13.778], [9.906, 0.57, 17.03], [9.13, 5.802, 14.947], [3.233, 10.434, 18.969], [8.454, 0.266, 19.245], [9.258, 3.719, 17.409], [6.151, 2.094, 17.222], [3.648, 4.117, 14.684], [1.483, 0.007, 20.424], [3.145, 0.608, 13.707], [4.519, 5.442, 16.606], [1.445, 8.744, 17.41], [1.223, 5.305, 20.952], [9.598, 8.866, 16.6], [8.592, 8.818, 14.181], [1.072, 2.925, 15.604], [6.293, 1.853, 12.445], [4.682, 1.763, 19.317], [7.036, 3.84, 21.047], [5.214, 9.165, 19.036], [2.866, 8.784, 15.564], [7.182, -0.104, 17.162], [3.197, 1.932, 15.687], [5.836, 3.719, 13.891], [5.458, 8.902, 15.085], [1.479, 4.895, 14.661], [7.816, 6.554, 13.126], [1.517, 7.478, 19.984], [6.67, 4.251, 16.125], [6.852, 0.104, 20.869]]}, "notes_on_the_results": {"known_limit": "Where our DFT code holds a lanthanide's 4f shell in the core, it uses pslibrary's PAW files with an added f projector. That projector was set by agreement with VASP, so a repeat in VASP isn't wholly independent. "}, "run_times": ["melt and quench of 2 cells with the learned potential PET-MAD, 64 runs (174 atoms): 4,081 to 6,000 s each on 4 vCPUs (AMD EPYC).", "r²SCAN relaxation in our DFT code, 128 runs (174 atoms): 169 to 997 s each on 16 vCPUs (AMD EPYC, Intel Xeon).", "HSE06 single point in our DFT code, 4 runs (174 atoms): 548 to 1,548 s each on 16 vCPUs (AMD EPYC, Intel Xeon)."]}